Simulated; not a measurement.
{"material": "amorphous Ti₀.₉Zr₀.₁O₂ on GaSb", "family": "amorphous insulators on silicon, germanium and other cubic channels", "design": {"channel": "GaSb", "host": "Ti", "guest": "Zr", "share": 0.1, "nitrogen": 0}, "what": "one periodic stack of amorphous Ti₀.₉Zr₀.₁O₂ and GaSb(001), with two interfaces", "formula": "Ga48Ti47Zr5O116Sb40", "method": "A stack is periodic, with two abrupt interfaces on GaSb(001), and has no native oxide, interlayer, hydrogen or fixed charge. Both of the channel's faces end in Ga. The insulator has just enough extra anions to take the electrons of the faces' cut bonds. The insulator was melted and quenched between the faces by the learned potential PET-MAD, with every mass set to 25 u, under restraints that keep the channel whole, its back bonds free of anions, the anions apart and the film unpolarised. Then r²SCAN relaxed it for up to about eight steps at one k-point, with the channel's inner planes held, and lined up the two sides by the potentials at their atoms. The insulator's edges are medians over 6 cells of the glass alone, which PET-MAD quenched and r²SCAN relaxed. They are from PBE0 with 1/ε∞ of exact exchange, in one snapshot of PET-MAD's zero-point and 300 K vibrations. The channel's edges are HSE06's at r²SCAN's lattice, with the valence edge raised as spin–orbit coupling raises r²SCAN's. The code is our DFT code, but for the channel's lattice and spin–orbit shift and the glass's ε∞, which are VASP's.", "check_against_measurements": {"summary": "This method failed its check, against internal photoemission from one group on 12 channels and photoemission from seven groups on silicon. Between channels, a change in the insulator's conduction edge over the channel's valence edge was 0.68 eV off (root mean square), where 0.5 was allowed and predicting no change gives 0.70. A change of insulator was 0.69 eV off for electrons, against 0.64, and 0.87 for holes, against 0.92. Without silica, both were about twice as far off as predicting no change. Against internal photoemission, the conduction edges of insulators other than silica lay 0.5 eV too low on silicon, on average, and 0.5 eV too high on germanium. Barriers for holes were 0.7 eV too high on average, and Al₂O₃'s and HfO₂'s on silicon 0.9 to 2.3 eV too high. Nine of the alloy channels weren't compared, SiGe among them. The channel's gap, which the barrier for electrons subtracts, is unchecked, as are the density, the permittivity and the bonds.", "properties": {}}, "caveats": ["The potential feels no long-range field, and it sets where the ions near the interface end up, and so the interface's dipole. Melting eight pairs again in r²SCAN moved their mean barriers by up to 0.7 eV, and the standard errors leave that out.", "A stack has a gap if r²SCAN gives it over 0.3 eV at its one k-point. The others are averaged in, and the mean is unsound if they are the majority.", "By our own rule, a cell is partly crystallised if its cations' strongest Bragg peak is over half a perfect crystal's. Glassy ones have 0.15 to 0.4 of it, and some lie between.", "The hybrid's gaps of these glasses can miss those of real films by about 2 eV either way. Silica's is 9.9 eV against a measured 8.9 (Afanas'ev and Stesmans, 2000)."], "this_stack": {"electron_barrier_ev": 0.982, "hole_barrier_ev": 3.338, "r2scan_gap_at_one_k_point_ev": 0.878}, "mean_of_all_stacks": {"electron_barrier_ev": 0.748, "hole_barrier_ev": 3.571, "percent_with_a_gap": 90.0}, "partly_crystallised": false, "strongest_bragg_peak_of_the_cations": 0.163, "mean_atom_of_the_channel_faces": {"bonds_to_insulator_anions": 2.0, "bonds_to_insulator_cations": 0.25, "bonds_along_the_face": 0.0, "share_with_under_four_bonds": 0.062}, "largest_force_left_ev_angstrom": 0.113, "quench_ps": 14.1, "structure_from_learned_potential": {"lattice_angstrom": [[12.272, 0.0, 0.0], [0.0, 12.272, 0.0], [0.0, 0.0, 32.145]], "sites_fractional": [["Ga", 0.985, 0.9835, 0.4777], ["Ga", 0.2776, 0.2744, 0.4781], ["Ga", 0.9577, 0.4772, 0.4729], ["Ga", 0.2125, 0.7415, 0.4753], ["Ga", 0.5344, 0.054, 0.4864], ["Ga", 0.7475, 0.2444, 0.4865], ["Ga", 0.4621, 0.469, 0.4625], ["Ga", 0.7667, 0.8208, 0.4895], ["Sb", 0.1225, 0.3761, 0.4322], ["Sb", 0.3789, 0.1259, 0.4329], ["Sb", 0.1113, 0.8738, 0.4257], ["Sb", 0.3636, 0.6341, 0.4296], ["Sb", 0.6298, 0.3685, 0.4311], ["Sb", 0.868, 0.1244, 0.4331], ["Sb", 0.6232, 0.897, 0.4349], ["Sb", 0.8582, 0.6398, 0.4356], ["Ga", 0.9991, 0.2479, 0.3845], ["Ga", 0.2485, 0.9997, 0.3834], ["Ga", 0.9906, 0.7419, 0.382], ["Ga", 0.2464, 0.4982, 0.3822], ["Ga", 0.4993, 0.2491, 0.3825], ["Ga", 0.7516, 0.0024, 0.3824], ["Ga", 0.5027, 0.7534, 0.3844], ["Ga", 0.7492, 0.5048, 0.3843], ["Sb", 0.125, 0.125, 0.334], ["Sb", 0.375, 0.375, 0.334], ["Sb", 0.125, 0.625, 0.334], ["Sb", 0.375, 0.875, 0.334], ["Sb", 0.625, 0.125, 0.334], ["Sb", 0.875, 0.375, 0.334], ["Sb", 0.625, 0.625, 0.334], ["Sb", 0.875, 0.875, 0.334], ["Ga", 0.0, 0.0, 0.2863], ["Ga", 0.25, 0.25, 0.2863], ["Ga", 0.0, 0.5, 0.2863], ["Ga", 0.25, 0.75, 0.2863], ["Ga", 0.5, 0.0, 0.2863], ["Ga", 0.75, 0.25, 0.2863], ["Ga", 0.5, 0.5, 0.2863], ["Ga", 0.75, 0.75, 0.2863], ["Sb", 0.125, 0.375, 0.2386], ["Sb", 0.375, 0.125, 0.2386], ["Sb", 0.125, 0.875, 0.2386], ["Sb", 0.375, 0.625, 0.2386], ["Sb", 0.625, 0.375, 0.2386], ["Sb", 0.875, 0.125, 0.2386], ["Sb", 0.625, 0.875, 0.2386], ["Sb", 0.875, 0.625, 0.2386], ["Ga", 0.0, 0.25, 0.1909], ["Ga", 0.25, 0.0, 0.1909], ["Ga", 0.0, 0.75, 0.1909], ["Ga", 0.25, 0.5, 0.1909], ["Ga", 0.5, 0.25, 0.1909], ["Ga", 0.75, 0.0, 0.1909], ["Ga", 0.5, 0.75, 0.1909], ["Ga", 0.75, 0.5, 0.1909], ["Sb", 0.125, 0.125, 0.1432], ["Sb", 0.375, 0.375, 0.1432], ["Sb", 0.125, 0.625, 0.1432], ["Sb", 0.375, 0.875, 0.1432], ["Sb", 0.625, 0.125, 0.1432], ["Sb", 0.875, 0.375, 0.1432], ["Sb", 0.625, 0.625, 0.1432], ["Sb", 0.875, 0.875, 0.1432], ["Ga", 0.999, 0.9982, 0.0962], ["Ga", 0.2462, 0.257, 0.0947], ["Ga", 0.9992, 0.4946, 0.0917], ["Ga", 0.2538, 0.7497, 0.0959], ["Ga", 0.5061, 0.9911, 0.0948], ["Ga", 0.7549, 0.2496, 0.0938], ["Ga", 0.4948, 0.5029, 0.095], ["Ga", 0.7512, 0.7503, 0.0939], ["Sb", 0.1287, 0.3743, 0.0398], ["Sb", 0.3716, 0.12, 0.0535], ["Sb", 0.1229, 0.8708, 0.0511], ["Sb", 0.3694, 0.6252, 0.0448], ["Sb", 0.6277, 0.384, 0.0491], ["Sb", 0.886, 0.1233, 0.0456], ["Sb", 0.6365, 0.8776, 0.0428], ["Sb", 0.8696, 0.6222, 0.0455], ["Ga", 0.0412, 0.2051, 0.9942], ["Ga", 0.2344, 0.0098, 0.0066], ["Ga", 0.01, 0.7399, 0.0018], ["Ga", 0.2049, 0.5495, 0.9941], ["Ga", 0.514, 0.2352, 0.0127], ["Ga", 0.7449, 0.0304, 0.9944], ["Ga", 0.5277, 0.7229, 0.0014], ["Ga", 0.7284, 0.5169, 0.9953], ["O", 0.4034, 0.5607, 0.7179], ["O", 0.4598, 0.2346, 0.9587], ["O", 0.827, 0.7262, 0.5999], ["O", 0.8905, 0.9303, 0.8786], ["O", 0.0159, 0.8361, 0.5843], ["O", 0.6003, 0.4268, 0.7316], ["Ti", 0.2954, 0.4281, 0.8066], ["Ti", 0.7242, 0.3675, 0.764], ["Ti", 0.6715, 0.293, 0.857], ["Ti", 0.6246, 0.2151, 0.678], ["O", 0.3974, 0.7781, 0.5794], ["O", 0.9316, 0.8587, 0.7733], ["O", 0.8637, 0.3608, 0.4876], ["Ti", 0.6748, 0.7427, 0.5922], ["Ti", 0.0779, 0.7613, 0.6261], ["O", 0.7111, 0.5803, 0.6323], ["Ti", 0.5141, 0.5002, 0.8626], ["O", 0.7791, 0.7985, 0.7095], ["O", 0.8712, 0.427, 0.6003], ["Ti", 0.9599, 0.9397, 0.8234], ["Ti", 0.3903, 0.4765, 0.6588], ["O", 0.4312, 0.5165, 0.5977], ["Ti", 0.9118, 0.3348, 0.6545], ["O", 0.0566, 0.34, 0.6409], ["Ti", 0.923, 0.8168, 0.7143], ["O", 0.6105, 0.7628, 0.8653], ["O", 0.7931, 0.4829, 0.7397], ["Ti", 0.9719, 0.5028, 0.7276], ["O", 0.4408, 0.0206, 0.62], ["O", 0.1115, 0.1789, 0.7596], ["O", 0.9537, 0.9601, 0.6927], ["O", 0.9348, 0.7014, 0.9054], ["O", 0.7874, 0.4323, 0.9546], ["Ti", 0.6118, 0.6852, 0.9196], ["O", 0.555, 0.8811, 0.7137], ["Ti", 0.6473, 0.7793, 0.7333], ["Ti", 0.8673, 0.8272, 0.9223], ["O", 0.2777, 0.079, 0.8031], ["O", 0.6258, 0.7898, 0.7896], ["O", 0.9091, 0.1279, 0.7461], ["O", 0.6905, 0.2274, 0.7325], ["O", 0.3158, 0.0143, 0.8874], ["Ti", 0.3114, 0.6067, 0.9002], ["O", 0.6371, 0.1709, 0.8988], ["Zr", 0.1985, 0.2836, 0.6597], ["O", 0.7206, 0.8229, 0.5459], ["Ti", 0.5295, 0.0289, 0.7426], ["O", 0.6617, 0.9754, 0.8591], ["O", 0.9451, 0.3419, 0.7098], ["O", 0.2301, 0.3038, 0.8181], ["O", 0.0981, 0.641, 0.977], ["O", 0.4841, 0.9677, 0.5282], ["Ti", 0.9445, 0.7004, 0.801], ["Ti", 0.6632, 0.663, 0.8288], ["Zr", 0.1252, 0.1415, 0.5566], ["O", 0.3763, 0.3876, 0.4968], ["O", 0.3528, 0.5002, 0.8533], ["O", 0.4984, 0.7774, 0.9471], ["O", 0.4691, 0.5967, 0.9039], ["O", 0.5705, 0.0742, 0.687], ["Ti", 0.5512, 0.1318, 0.9413], ["Ti", 0.946, 0.0612, 0.6411], ["O", 0.4978, 0.9946, 0.9395], ["O", 0.3877, 0.8349, 0.6645], ["O", 0.6679, 0.0238, 0.7628], ["O", 0.2507, 0.2451, 0.5335], ["O", 0.0034, 0.2561, 0.5513], ["O", 0.0675, 0.0256, 0.8156], ["O", 0.1622, 0.6355, 0.877], ["O", 0.105, 0.5352, 0.704], ["O", 0.7666, 0.2657, 0.5452], ["Ti", 0.7736, 0.1297, 0.7758], ["Ti", 0.1375, 0.1744, 0.8247], ["O", 0.3716, 0.979, 0.7219], ["O", 0.1902, 0.6945, 0.5936], ["Ti", 0.8735, 0.5713, 0.6203], ["O", 0.6004, 0.8334, 0.6277], ["O", 0.4517, 0.8843, 0.8668], ["O", 0.614, 0.6362, 0.7256], ["O", 0.28, 0.1988, 0.7089], ["O", 0.9839, 0.5814, 0.8312], ["O", 0.1418, 0.1379, 0.8819], ["O", 0.493, 0.2857, 0.6841], ["Zr", 0.7754, 0.0726, 0.8792], ["O", 0.6191, 0.1627, 0.5099], ["O", 0.1411, 0.099, 0.9724], ["Ti", 0.5729, 0.8909, 0.8326], ["Ti", 0.3342, 0.6519, 0.5936], ["O", 0.5475, 0.4912, 0.6589], ["Ti", 0.3445, 0.9648, 0.8333], ["O", 0.0107, 0.6132, 0.605], ["Ti", 0.2638, 0.8611, 0.6973], ["O", 0.0372, 0.7938, 0.8356], ["O", 0.8473, 0.0533, 0.8196], ["O", 0.1648, 0.4216, 0.5662], ["O", 0.9545, 0.6579, 0.7468], ["Ti", 0.8836, 0.3568, 0.9237], ["O", 0.9583, 0.258, 0.9522], ["O", 0.0157, 0.2493, 0.8241], ["O", 0.4438, 0.1584, 0.7533], ["O", 0.1205, 0.9069, 0.9014], ["O", 0.876, 0.1931, 0.6438], ["O", 0.4725, 0.9654, 0.7971], ["O", 0.2415, 0.1744, 0.6153], ["O", 0.8906, 0.8965, 0.5112], ["O", 0.2765, 0.5317, 0.944], ["Ti", 0.9004, 0.3531, 0.5467], ["Ti", 0.2401, 0.5819, 0.7203], ["O", 0.8015, 0.6884, 0.8156], ["O", 0.4591, 0.2246, 0.5698], ["O", 0.1726, 0.9778, 0.7288], ["O", 0.118, 0.6512, 0.5006], ["O", 0.2885, 0.942, 0.9594], ["O", 0.8488, 0.9677, 0.6086], ["O", 0.777, 0.0129, 0.9393], ["O", 0.2948, 0.5695, 0.5473], ["O", 0.935, 0.8421, 0.9708], ["Ti", 0.3645, 0.899, 0.5461], ["O", 0.305, 0.5945, 0.6514], ["Ti", 0.4013, 0.8914, 0.9246], ["O", 0.0667, 0.1371, 0.6786], ["O", 0.5439, 0.3666, 0.8782], ["O", 0.171, 0.8538, 0.6542], ["Ti", 0.366, 0.1194, 0.5904], ["O", 0.6808, 0.1804, 0.8222], ["O", 0.3014, 0.7603, 0.9044], ["O", 0.2804, 0.0259, 0.5588], ["O", 0.6289, 0.134, 0.9917], ["O", 0.9741, 0.4916, 0.5304], ["O", 0.3171, 0.367, 0.6249], ["O", 0.239, 0.732, 0.7232], ["O", 0.7314, 0.7642, 0.9308], ["Zr", 0.1143, 0.5725, 0.5542], ["Ti", 0.9821, 0.2779, 0.7687], ["Ti", 0.2806, 0.0792, 0.7451], ["O", 0.2543, 0.8513, 0.8273], ["Ti", 0.6169, 0.2427, 0.5684], ["O", 0.0148, 0.4259, 0.7719], ["O", 0.9822, 0.4573, 0.9056], ["O", 0.8354, 0.283, 0.7854], ["Ti", 0.5033, 0.9189, 0.6563], ["Ti", 0.5857, 0.513, 0.6022], ["O", 0.62, 0.6135, 0.9749], ["O", 0.0429, 0.0644, 0.6018], ["Ti", 0.1692, 0.7951, 0.8686], ["O", 0.9829, 0.7467, 0.6706], ["Ti", 0.8744, 0.8631, 0.5728], ["O", 0.6079, 0.3918, 0.5729], ["O", 0.2352, 0.5342, 0.7739], ["Ti", 0.0403, 0.0678, 0.725], ["O", 0.5378, 0.5795, 0.8079], ["O", 0.7303, 0.361, 0.6684], ["O", 0.296, 0.3966, 0.6987], ["O", 0.079, 0.0577, 0.5098], ["Zr", 0.3182, 0.399, 0.5614], ["O", 0.4149, 0.393, 0.7729], ["O", 0.6564, 0.5728, 0.8771], ["O", 0.5977, 0.6356, 0.5684], ["O", 0.6721, 0.4031, 0.8151], ["Ti", 0.1842, 0.0342, 0.9168], ["Ti", 0.5152, 0.534, 0.7513], ["O", 0.2965, 0.836, 0.505], ["Ti", 0.3999, 0.2876, 0.7276], ["O", 0.8809, 0.5207, 0.6727], ["Ti", 0.016, 0.5896, 0.8852], ["Ti", 0.7041, 0.4933, 0.6866], ["O", 0.6437, 0.1974, 0.6202], ["O", 0.8081, 0.2754, 0.8827]]}, "structure_after_r2scan": {"lattice_angstrom": [[12.272, 0.0, 0.0], [0.0, 12.272, 0.0], [0.0, 0.0, 32.145]], "sites_fractional": [["Ga", 0.9914, 0.9806, 0.4755], ["Ga", 0.2793, 0.2748, 0.4761], ["Ga", 0.9612, 0.4772, 0.4718], ["Ga", 0.2177, 0.7356, 0.4729], ["Ga", 0.5375, 0.0486, 0.4851], ["Ga", 0.7496, 0.2426, 0.4847], ["Ga", 0.4658, 0.4697, 0.462], ["Ga", 0.7766, 0.8157, 0.4849], ["Sb", 0.124, 0.3771, 0.4317], ["Sb", 0.3814, 0.1253, 0.4331], ["Sb", 0.1165, 0.8711, 0.4246], ["Sb", 0.3682, 0.6324, 0.4282], ["Sb", 0.6313, 0.3682, 0.431], ["Sb", 0.8716, 0.1228, 0.433], ["Sb", 0.6286, 0.8968, 0.4338], ["Sb", 0.8618, 0.6398, 0.4352], ["Ga", 0.0001, 0.2481, 0.3841], ["Ga", 0.2508, 0.001, 0.383], ["Ga", 0.9923, 0.7435, 0.3811], ["Ga", 0.2473, 0.4984, 0.3815], ["Ga", 0.4994, 0.249, 0.3822], ["Ga", 0.7541, 0.0042, 0.3815], ["Ga", 0.5057, 0.7557, 0.3838], ["Ga", 0.7491, 0.5053, 0.3838], ["Sb", 0.125, 0.125, 0.334], ["Sb", 0.375, 0.375, 0.334], ["Sb", 0.125, 0.625, 0.334], ["Sb", 0.375, 0.875, 0.334], ["Sb", 0.625, 0.125, 0.334], ["Sb", 0.875, 0.375, 0.334], ["Sb", 0.625, 0.625, 0.334], ["Sb", 0.875, 0.875, 0.334], ["Ga", 0.0, 0.0, 0.2863], ["Ga", 0.25, 0.25, 0.2863], ["Ga", 0.0, 0.5, 0.2863], ["Ga", 0.25, 0.75, 0.2863], ["Ga", 0.5, 0.0, 0.2863], ["Ga", 0.75, 0.25, 0.2863], ["Ga", 0.5, 0.5, 0.2863], ["Ga", 0.75, 0.75, 0.2863], ["Sb", 0.125, 0.375, 0.2386], ["Sb", 0.375, 0.125, 0.2386], ["Sb", 0.125, 0.875, 0.2386], ["Sb", 0.375, 0.625, 0.2386], ["Sb", 0.625, 0.375, 0.2386], ["Sb", 0.875, 0.125, 0.2386], ["Sb", 0.625, 0.875, 0.2386], ["Sb", 0.875, 0.625, 0.2386], ["Ga", 0.0, 0.25, 0.1909], ["Ga", 0.25, 0.0, 0.1909], ["Ga", 0.0, 0.75, 0.1909], ["Ga", 0.25, 0.5, 0.1909], ["Ga", 0.5, 0.25, 0.1909], ["Ga", 0.75, 0.0, 0.1909], ["Ga", 0.5, 0.75, 0.1909], ["Ga", 0.75, 0.5, 0.1909], ["Sb", 0.125, 0.125, 0.1432], ["Sb", 0.375, 0.375, 0.1432], ["Sb", 0.125, 0.625, 0.1432], ["Sb", 0.375, 0.875, 0.1432], ["Sb", 0.625, 0.125, 0.1432], ["Sb", 0.875, 0.375, 0.1432], ["Sb", 0.625, 0.625, 0.1432], ["Sb", 0.875, 0.875, 0.1432], ["Ga", 0.0004, 0.9973, 0.0959], ["Ga", 0.2472, 0.2567, 0.0939], ["Ga", 0.0005, 0.4919, 0.0918], ["Ga", 0.2563, 0.748, 0.0959], ["Ga", 0.5058, 0.9915, 0.0947], ["Ga", 0.7584, 0.2463, 0.0934], ["Ga", 0.4955, 0.5006, 0.0949], ["Ga", 0.7521, 0.7498, 0.095], ["Sb", 0.1274, 0.3713, 0.0378], ["Sb", 0.3742, 0.1206, 0.0515], ["Sb", 0.1265, 0.8702, 0.051], ["Sb", 0.3693, 0.6224, 0.044], ["Sb", 0.6287, 0.3793, 0.0491], ["Sb", 0.8873, 0.1179, 0.0433], ["Sb", 0.636, 0.8734, 0.0432], ["Sb", 0.8724, 0.6238, 0.0471], ["Ga", 0.0392, 0.2014, 0.9911], ["Ga", 0.2372, 0.0079, 0.0056], ["Ga", 0.0132, 0.7385, 0.0027], ["Ga", 0.2045, 0.548, 0.9941], ["Ga", 0.522, 0.228, 0.0104], ["Ga", 0.7506, 0.0119, 0.9931], ["Ga", 0.5269, 0.7213, 0.0014], ["Ga", 0.7286, 0.5196, 0.9994], ["O", 0.41, 0.5517, 0.7171], ["O", 0.4803, 0.2303, 0.9546], ["O", 0.8226, 0.7246, 0.598], ["O", 0.8984, 0.9197, 0.8769], ["O", 0.0168, 0.8297, 0.5841], ["O", 0.6002, 0.4151, 0.7289], ["Ti", 0.2994, 0.4186, 0.8056], ["Ti", 0.7268, 0.3516, 0.7596], ["Ti", 0.6878, 0.2948, 0.8586], ["Ti", 0.629, 0.2032, 0.6753], ["O", 0.4013, 0.7723, 0.5778], ["O", 0.9508, 0.8415, 0.7694], ["O", 0.867, 0.3597, 0.4858], ["Ti", 0.6757, 0.7477, 0.5866], ["Ti", 0.0785, 0.7549, 0.626], ["O", 0.7184, 0.5617, 0.6318], ["Ti", 0.5176, 0.493, 0.8631], ["O", 0.7823, 0.7924, 0.7102], ["O", 0.8769, 0.4178, 0.5984], ["Ti", 0.9696, 0.9209, 0.822], ["Ti", 0.3957, 0.4684, 0.6563], ["O", 0.4355, 0.5138, 0.5953], ["Ti", 0.9211, 0.3286, 0.6521], ["O", 0.0647, 0.3328, 0.6386], ["Ti", 0.9266, 0.817, 0.7123], ["O", 0.6145, 0.7538, 0.8645], ["O", 0.7947, 0.4699, 0.7363], ["Ti", 0.9808, 0.4889, 0.7256], ["O", 0.4417, 0.0129, 0.6197], ["O", 0.1169, 0.165, 0.7573], ["O", 0.9538, 0.9539, 0.6883], ["O", 0.9412, 0.7045, 0.9075], ["O", 0.7988, 0.4384, 0.9606], ["Ti", 0.6146, 0.6787, 0.9203], ["O", 0.5572, 0.8707, 0.713], ["Ti", 0.6494, 0.7673, 0.732], ["Ti", 0.8665, 0.8298, 0.9251], ["O", 0.2805, 0.0688, 0.801], ["O", 0.6256, 0.7766, 0.7881], ["O", 0.9138, 0.1153, 0.7445], ["O", 0.6929, 0.2132, 0.7311], ["O", 0.3211, 0.0039, 0.8851], ["Ti", 0.3147, 0.6008, 0.8999], ["O", 0.6775, 0.1725, 0.9019], ["Zr", 0.2064, 0.2765, 0.6576], ["O", 0.7232, 0.8235, 0.5409], ["Ti", 0.5323, 0.0187, 0.7413], ["O", 0.6549, 0.9665, 0.8579], ["O", 0.9514, 0.3282, 0.7079], ["O", 0.2325, 0.2937, 0.8152], ["O", 0.1024, 0.6436, 0.976], ["O", 0.4892, 0.9612, 0.5273], ["Ti", 0.9513, 0.68, 0.8015], ["Ti", 0.6691, 0.6531, 0.829], ["Zr", 0.1314, 0.1392, 0.5536], ["O", 0.3777, 0.3881, 0.4953], ["O", 0.3573, 0.49, 0.8528], ["O", 0.5026, 0.7758, 0.9462], ["O", 0.4722, 0.5917, 0.9033], ["O", 0.5736, 0.0615, 0.6854], ["Ti", 0.5723, 0.1281, 0.9389], ["Ti", 0.95, 0.0563, 0.6369], ["O", 0.5076, 0.9951, 0.9325], ["O", 0.3903, 0.8237, 0.6627], ["O", 0.6659, 0.0188, 0.7638], ["O", 0.2548, 0.2446, 0.5318], ["O", 0.0086, 0.2519, 0.5483], ["O", 0.073, 0.0132, 0.8169], ["O", 0.1675, 0.6302, 0.8764], ["O", 0.1132, 0.5207, 0.7016], ["O", 0.7707, 0.2622, 0.5434], ["Ti", 0.7816, 0.1183, 0.7759], ["Ti", 0.1433, 0.1626, 0.824], ["O", 0.3712, 0.9706, 0.719], ["O", 0.1915, 0.6883, 0.5946], ["Ti", 0.8757, 0.5608, 0.6189], ["O", 0.6036, 0.8321, 0.6258], ["O", 0.4517, 0.8697, 0.8641], ["O", 0.6192, 0.6238, 0.7239], ["O", 0.2847, 0.192, 0.7073], ["O", 0.9814, 0.5667, 0.8353], ["O", 0.1529, 0.1327, 0.8808], ["O", 0.4975, 0.2719, 0.6818], ["Zr", 0.7796, 0.0483, 0.8743], ["O", 0.6235, 0.1574, 0.5088], ["O", 0.143, 0.0944, 0.9705], ["Ti", 0.5712, 0.8768, 0.8302], ["Ti", 0.3366, 0.6478, 0.5927], ["O", 0.5512, 0.4812, 0.6563], ["Ti", 0.3454, 0.9527, 0.8313], ["O", 0.0084, 0.6115, 0.6027], ["Ti", 0.268, 0.8518, 0.6952], ["O", 0.0421, 0.7781, 0.8357], ["O", 0.8493, 0.0203, 0.8138], ["O", 0.1672, 0.4211, 0.5649], ["O", 0.9605, 0.6295, 0.7489], ["Ti", 0.8919, 0.3705, 0.9271], ["O", 0.9543, 0.2503, 0.9486], ["O", 0.0182, 0.2327, 0.8224], ["O", 0.4473, 0.1485, 0.7517], ["O", 0.1235, 0.9023, 0.9012], ["O", 0.8819, 0.188, 0.6394], ["O", 0.4713, 0.9506, 0.7943], ["O", 0.2457, 0.1674, 0.6133], ["O", 0.8984, 0.8906, 0.5087], ["O", 0.2797, 0.5297, 0.9442], ["Ti", 0.9043, 0.3482, 0.5442], ["Ti", 0.2468, 0.5717, 0.7182], ["O", 0.8066, 0.6835, 0.8145], ["O", 0.4656, 0.2121, 0.5669], ["O", 0.1733, 0.9681, 0.7268], ["O", 0.1196, 0.6507, 0.4995], ["O", 0.2972, 0.9433, 0.9582], ["O", 0.85, 0.9645, 0.605], ["O", 0.7808, 0.9849, 0.9374], ["O", 0.2968, 0.5699, 0.5457], ["O", 0.9345, 0.8422, 0.9733], ["Ti", 0.3684, 0.8933, 0.544], ["O", 0.3101, 0.5863, 0.6507], ["Ti", 0.409, 0.8904, 0.9229], ["O", 0.0709, 0.1298, 0.6757], ["O", 0.5568, 0.3613, 0.8791], ["O", 0.1721, 0.85, 0.6528], ["Ti", 0.3711, 0.1117, 0.5889], ["O", 0.7184, 0.1668, 0.8277], ["O", 0.304, 0.7552, 0.904], ["O", 0.2857, 0.0215, 0.5563], ["O", 0.6369, 0.121, 0.9908], ["O", 0.9757, 0.4897, 0.5294], ["O", 0.3241, 0.3593, 0.6221], ["O", 0.243, 0.7218, 0.7209], ["O", 0.7357, 0.7542, 0.9309], ["Zr", 0.1156, 0.5717, 0.5526], ["Ti", 0.9889, 0.2671, 0.7667], ["Ti", 0.2807, 0.0705, 0.743], ["O", 0.2557, 0.8393, 0.8253], ["Ti", 0.6208, 0.2343, 0.5659], ["O", 0.0261, 0.4115, 0.7705], ["O", 0.0015, 0.4662, 0.9156], ["O", 0.8418, 0.2728, 0.7814], ["Ti", 0.5059, 0.9116, 0.6555], ["Ti", 0.5904, 0.5065, 0.5999], ["O", 0.6193, 0.6109, 0.9755], ["O", 0.0476, 0.0592, 0.5983], ["Ti", 0.1755, 0.789, 0.8692], ["O", 0.9882, 0.7348, 0.672], ["Ti", 0.8776, 0.8591, 0.5698], ["O", 0.6083, 0.3845, 0.5706], ["O", 0.2415, 0.5234, 0.772], ["Ti", 0.0441, 0.0595, 0.7216], ["O", 0.5455, 0.5673, 0.8081], ["O", 0.7323, 0.3463, 0.6675], ["O", 0.3039, 0.3885, 0.6964], ["O", 0.0871, 0.0566, 0.5066], ["Zr", 0.32, 0.399, 0.5589], ["O", 0.4182, 0.3827, 0.7718], ["O", 0.6612, 0.5649, 0.877], ["O", 0.6073, 0.63, 0.5668], ["O", 0.6676, 0.3788, 0.8099], ["Ti", 0.1908, 0.0275, 0.9163], ["Ti", 0.5206, 0.5233, 0.7507], ["O", 0.3007, 0.8324, 0.5027], ["Ti", 0.4066, 0.2783, 0.7262], ["O", 0.8926, 0.5047, 0.6701], ["Ti", 0.021, 0.5922, 0.8886], ["Ti", 0.706, 0.4794, 0.6846], ["O", 0.6468, 0.1868, 0.618], ["O", 0.8143, 0.3375, 0.8794]]}, "definitions": "The barrier for holes is the channel's valence edge less the insulator's, and that for electrons is the insulator's conduction edge less the channel's. By our own rule, the glass's valence edge passes over one filled level for every 20 anions, which in oxides usually puts it 0.2 to 0.7 eV under the highest, and with nitrogen can put it further. Its conduction edge passes over up to as many empty levels that are spread over fewer than ten atoms.", "run_times": ["r²SCAN and HSE06 on the channel's crystal in our DFT code (8 atoms): 64 s on 16 vCPUs (AMD EPYC).", "melt, quench and vibrations of the glass with PET-MAD, 6 runs (102 atoms): 1,871 to 3,181 s each on 4 vCPUs (AMD EPYC).", "r²SCAN relaxation of the glass in our DFT code, 6 runs (102 atoms): 281 to 571 s each on 16 vCPUs (AMD EPYC, Intel Xeon).", "levels of the glass in our DFT code, once with HSE06 and twice with dielectric-dependent PBE0, 6 runs (102 atoms): 290 to 470 s each on 16 vCPUs (AMD EPYC, Intel Xeon).", "melt and quench of the insulator on the channel with PET-MAD, 10 runs (256 atoms): 940 to 3,460 s each on 16 vCPUs (AMD EPYC, Intel Xeon).", "r²SCAN relaxation of the stack in our DFT code, 10 runs (256 atoms): 298 to 806 s each on 16 vCPUs (AMD EPYC, Intel Xeon)."]}